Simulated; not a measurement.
{"formula": "ScNi2Sn", "space_group": "P6_3/mmc", "property": "electric field gradients and quadrupole couplings", "method": {"name": "r²SCAN", "program": "our DFT code", "known_error": "In our tests on 74 crystals, 83 quadrupole couplings of various elements lay typically 10% from the measured ones, and within 25% four times in five, though small ones can be far off."}, "notes": ["The gradients are for atoms at rest. Vzz is the tensor's principal value of largest size. A coupling is the size of eQVzz/h, for the isotope's tabulated quadrupole moment Q (Stone, IAEA, INDC(NDS)-0833, 2021).", "Spin–orbit coupling is left out, which can move the gradients at and beside Sn. In our tests it moved some heavy elements' by next to nothing, and Bi's in Bi₂Se₃ by over half.", "The gradient at Ni is less sure than the known error says. In our repeats of gradients over 0.3 × 10²¹ V/m² that passed our other checks, our DFT code's and VASP's sizes differed by over a quarter at 17 of 48 sites of Ni and 12 of 44 of Ir, against 4% of all others."], "caution": "Some of these results are doubtful; see the notes after them.", "values": {"sites": {"Sc": {"Vzz_1e21_V_per_m2": -1.97, "asymmetry": 0.0, "Vzz_axis": "along c (towards a neighbouring Ni)", "isotope": "45Sc", "quadrupole_coupling_size_MHz": 10.5, "highest_NQR_line_MHz": 2.24}, "Ni": {"Vzz_1e21_V_per_m2": -3.93, "asymmetry": 0.0, "isotope": "61Ni", "quadrupole_coupling_size_MHz": 15.4, "highest_NQR_line_MHz": 7.7}, "Sn": {"Vzz_1e21_V_per_m2": 19.9, "asymmetry": 0.0}}}, "structure": {"cell": {"a": 4.235, "c": 8.125}, "sites": [["Sc", "2c", "1/3", "2/3", 0.25], ["Ni", "4f", "1/3", "2/3", 0.5889], ["Sn", "2a", 0, 0, 0]], "relaxed_in": "r²SCAN", "starting_structure": "a calculated one from the Open Quantum Materials Database"}, "ground_state": {"method": "r²SCAN", "program": "our DFT code", "energy_above_hull_meV_per_atom": 16, "magnetic_order": "none"}, "notes_on_the_results": {"notes": ["At Ni and Sn, a coarser mesh of k-points may change the gradient by up to a quarter, or by 0.04 × 10²¹ V/m² where it is small.", "The remaining notes are on the crystal's structure and ground state.", "Another structure of this formula, a measured one (COD 1522180) in space group Fm-3m, lies 11 meV per atom below the crystal."]}, "run_times": {"this_property": ["Our DFT code, r²SCAN single point with electric field gradients (8 atoms, 3,610 k-points): 15 s on 16 vCPUs (AMD EPYC).", "Our DFT code, r²SCAN single point with electric field gradients (8 atoms, 1,800 k-points): 18 s on 4 vCPUs (AMD EPYC).", "Together these used 5.2 vCPU-minutes."]}}